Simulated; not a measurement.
{"series": "Loss of O2CH from MMe2(O2CH) as a radical, in the gas", "what_changes": "the central atom, M", "about": "These values are gathered from the members' own records, and the series may have further members that aren't given here. A pair of members is compared in the methods that have both. The methods disagree on it if two put it in opposite orders, each by more than any stated margin, and it's otherwise too close to tell if one is within that margin. Signs are counted likewise. A percentage is null where the mean size is within the margin. Agreement between methods doesn't show that they're right.", "quantities": [{"quantity": "the reaction's enthalpy at 298 K, in kJ/mol", "methods_and_checks": ["Single points, in Gaussian bases, on PBE0-D3(BJ) structures, with shared vibrational and spin–orbit terms. CCSD(T) is in a triple-zeta basis, with MP2's correction to quadruple zeta. A member may never have been made. The check that follows covers only the members that are marked as within it. On 36 measured main-group bond enthalpies (nearly all to H, halogens or alkyls, and none of them to Ga or In), ωB97M-V is off by a mean of 10 kJ/mol (3.1%), and passes the marks that were set beforehand."], "members": [{"member": "BMe2(O2CH)", "note": "CCSD(T) is unsure for O2CH, whose T1 diagnostic is 0.050. The DFT code warned of O2CH in CCSD(T) (other roots, reference not lowest), so that method's value is less sure.", "ωB97M-V": 563.1, "PBE0-D3(BJ)": 527.3, "r²SCAN-D4": 500.0, "ωB97M(2)": 559.9, "CCSD(T)": 560.9}, {"member": "AlMe2(O2CH)", "note": "CCSD(T) is unsure for O2CH, whose T1 diagnostic is 0.050. The DFT code warned of O2CH in CCSD(T) (other roots, reference not lowest), so that method's value is less sure.", "ωB97M-V": 596.5, "PBE0-D3(BJ)": 552.7, "r²SCAN-D4": 539.4, "ωB97M(2)": 588.8, "CCSD(T)": 593.3}, {"member": "GaMe2(O2CH)", "note": "CCSD(T) is unsure for O2CH, whose T1 diagnostic is 0.050. The DFT code warned of O2CH in CCSD(T) (other roots, reference not lowest), so that method's value is less sure.", "ωB97M-V": 495.6, "PBE0-D3(BJ)": 467.5, "r²SCAN-D4": 453.2, "ωB97M(2)": 499.8, "CCSD(T)": 504.8}, {"member": "InMe2(O2CH)", "note": "CCSD(T) is unsure for O2CH, whose T1 diagnostic is 0.050. The DFT code warned of O2CH in CCSD(T) (other roots, reference not lowest), so that method's value is less sure.", "ωB97M-V": 459.7, "PBE0-D3(BJ)": 428.2, "r²SCAN-D4": 414.1, "ωB97M(2)": 460.4, "CCSD(T)": 462.0}], "agreement": {"margin": 4.0, "all methods": {"on_each_member's_sign": {"agree": 4, "disagree": 0}, "on_each_pair's_order": {"agree": 6, "disagree": 0}}, "PBE0-D3(BJ) against ωB97M-V": {"on_each_member's_sign": {"agree": 4, "disagree": 0}, "on_each_pair's_order": {"agree": 6, "disagree": 0}, "mean_difference": -34.8, "mean_absolute_difference_as_percent_of_the_mean_size": 6.6, "mean_absolute_difference_in_changes_between_members_as_percent_of_their_mean_size": 10.8}, "r²SCAN-D4 against ωB97M-V": {"on_each_member's_sign": {"agree": 4, "disagree": 0}, "on_each_pair's_order": {"agree": 6, "disagree": 0}, "mean_difference": -52.1, "mean_absolute_difference_as_percent_of_the_mean_size": 9.8, "mean_absolute_difference_in_changes_between_members_as_percent_of_their_mean_size": 15.4}, "ωB97M(2) against ωB97M-V": {"on_each_member's_sign": {"agree": 4, "disagree": 0}, "on_each_pair's_order": {"agree": 6, "disagree": 0}, "mean_difference": -1.5, "mean_absolute_difference_as_percent_of_the_mean_size": 0.7, "mean_absolute_difference_in_changes_between_members_as_percent_of_their_mean_size": 8.3}, "CCSD(T) against ωB97M-V": {"on_each_member's_sign": {"agree": 4, "disagree": 0}, "on_each_pair's_order": {"agree": 6, "disagree": 0}, "mean_difference": 1.52, "mean_absolute_difference_as_percent_of_the_mean_size": 0.8, "mean_absolute_difference_in_changes_between_members_as_percent_of_their_mean_size": 8.7}}}]}